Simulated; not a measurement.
{"formula": "Hf3CuAu2Al3", "space_group": "P-62m", "property": "plasma frequency and Fermi velocity", "method": {"name": "r²SCAN", "program": "The DFT code and BoltzTraP2 26.3.1", "known_error": "In our tests on 28 metals, its plasma frequencies missed the measured ones by 13% in the median and were mostly too high, most of all in the magnets Fe and FeSn, at 1.7 and 2.6 times the measured."}, "notes": ["BoltzTraP2 interpolated the bands from 126 irreducible k-points. The sums over the Fermi surface are at 300 K, without spin–orbit coupling. The plasma frequency is Drude's, unscreened. All electrons are taken to have one mean free path λ, which isn't calculated. Correlations that make electrons heavier are left out."], "structure": {"cell": {"a": 6.735, "c": 4.012}, "sites": [["Hf", "3f", 0.4088, 0, 0], ["Cu", "1a", 0, 0, 0], ["Au", "2d", "1/3", "2/3", 0.5], ["Al", "3g", 0.7606, 0, 0.5]], "relaxed_in": "r²SCAN", "starting_structure": "a calculated one from the Open Quantum Materials Database"}, "values": {"plasma_frequency_eV": 2.01, "rms_fermi_velocity_1e5_m_per_s": 2.77, "resistivity_times_mean_free_path_1e-16_ohm_m2": 37.5, "lowest_plasma_frequency_eV": 1.96, "highest_plasma_frequency_eV": 2.1, "resistivity_times_mean_free_path_along_best_axis_1e-16_ohm_m2": 35.5, "resistivity_times_mean_free_path_along_worst_axis_1e-16_ohm_m2": 38.7}, "ground_state": {"method": "r²SCAN", "program": "dft", "energy_above_hull_meV_per_atom": 12, "magnetic_order": "none"}, "notes_on_the_results": {"notes": ["The plasma frequency is 1.96 eV in the ab plane and 2.10 along c, with a root mean square of 2.01. On their own k-mesh, these sums have 0.35 states per eV and atom at the Fermi level.", "The resistivity times λ is 38.7 × 10⁻¹⁶ Ω m² in the ab plane and 35.5 along c, with a harmonic mean of 37.5."]}, "run_times": {"this_property": ["r²SCAN single point with band energies, 2 runs (9 atoms, 360 k-points): 22 s (bands at 56 k-points) and 36 s (bands at 126 k-points) on 4 vCPUs (AMD EPYC).", "r²SCAN single point with band energies (9 atoms, 360 k-points, bands at 320 k-points): 25 s on 16 vCPUs (AMD EPYC).", "BoltzTraP2, band interpolation and Boltzmann transport, 2 runs (9 atoms, 6 bands): 3 s (56 irreducible k-points) and 3 s (126 irreducible k-points) on 4 vCPUs (AMD EPYC).", "Together these used 11 vCPU-minutes."]}}